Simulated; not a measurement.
{"material": "Al0.67Sc0.33N with In on 12.5% of the cation sites, stress-free", "series": ["Wurtzites with 6 In on cation sites, in a cell of 48 formula units, stress-free: the host changes", "Al0.67Sc0.33N with 6 X on cation sites, in a cell of 48 formula units, stress-free: the element X changes", "Al0.67Sc0.33N with n In on cation sites, in a cell of 48 formula units, stress-free: the number n changes"], "method": "Plane-wave PAW DFT in our DFT code, with static nuclei, in a neutral periodic cell of 48 formula units, Al26Sc16In6N48. Structures were searched with the learned potential PET-MAD, which also proposed the steps, and relaxed on r²SCAN+rVV10's forces at the k-point (¼, ¼, ¼). Values in r²SCAN, PBEsol and LDA are each relaxed again in that functional, on its own lattice, and HSE06's are single points on the r²SCAN+rVV10 structures. Energies, gaps and charges are taken on four k-points that include Γ, after a search for lower electronic states, which also tries spin in the main method, and in the others if the gap is narrow. A gap is between the last filled and the first empty level there, a defect's included. The smooth cutoff is centred at 570 eV, or 510 eV in HSE06. The cell's size and c/a are free, and it keeps its hexagonal shape. The cations are in one fixed quasi-random arrangement. Coordinations are Hoppe's effective ones, with their weighted bond lengths. The dopants' and vacancies' sites aren't searched again in the reversed state, so it can differ in energy. Uniform reversal is a climbing elastic band on which the columns of atoms along c are held in step. The atoms are otherwise free. A barrier is its top over the starting state. That top wasn't tested for a second unstable direction, so a lower way may lie beside it. The polarisation is half the charge that a reversal moves along c, by Berry phases. Those phases, and the images' and the reversed state's energies, are at (¼, ¼, ¼). The steepest slope is the field along c at which the band's own path would run downhill throughout. Nothing is relaxed in a field, so it only estimates the intrinsic coercive field. Real films switch by nuclei and moving walls, at lower fields. The free path holds no atoms, and its barrier depends on the cell's size. It was searched with PET-MAD, on which its way between the saddles rests. The other methods have only the saddle that is highest in the main one.", "known_errors": ["The checks against measurements give mean differences, for r²SCAN+rVV10 unless another method is named. Our marks were set beforehand. A value's is in brackets, and changes between compositions or stresses have to be within 50% of their size, with 80% going the right way.", "The polarisation, against the remanent one of AlScN, AlBN, AlYN, AlGdN, GaScN and ZnMgO films: 7% off on 15 values (mark 10%); the changes are 37% off; 6 of 6 go the right way. This met our marks.", "The steepest slope of a uniform reversal's energy against its polarisation, in stress-free cells, against alloy films' coercive fields: 4.0 times as large on 9 values (mark 50%). This missed our marks. In clamped AlScN it's 6 times. Films switch by nuclei and moving walls.", "That slope's relative changes, against those of coercive fields: the changes are 39% off; 12 of 14 go the right way. This met our marks.", "Barriers have no measured values. Other dopants weren't checked, nor the effects of vacancies.", "VASP's r²SCAN+rVV10 differs by 1% on 6 barriers (of 228 meV per formula unit on average).", "In undoped crystals, on 24 barriers (of 409 meV per formula unit on average), the differences from the RPA are 3% for r²SCAN+rVV10, 4% for r²SCAN, 8% for PBEsol, 4% for LDA and 2% for HSE06.", "The free path is searched twice, the second time harder, and the lower sound one is kept. ", "Our DFT code warns that the Berry phases' mesh is coarse, but 2×2×4 k-points changed 7 polarisations by 0.2% at most.", "Another quasi-random arrangement of the dopants changed 12 uniform barriers by 4% on average, and 19 meV per formula unit at most."], "starting_state": {"r²SCAN+rVV10": {"a_A": 3.311, "c_A": 5.095, "c_over_a": 1.539, "mean_u": 0.3936, "least_and_most_buckling_of_a_column_A": [0.38, 0.67], "volume_per_cation_site_A3": 24.18, "by_element": {"Al": {"coordination": 4.0, "bond_A": 1.911, "bader_charge_e": 2.49}, "Sc": {"coordination": 4.0, "bond_A": 2.083, "bader_charge_e": 1.89}, "In": {"coordination": 4.0, "bond_A": 2.139, "bader_charge_e": 1.53}, "N": {"coordination": 3.7, "bond_A": 1.972, "bader_charge_e": -2.17}}}, "gap_eV": {"r²SCAN+rVV10": 3.35, "HSE06": 4.09}}, "uniform_reversal": {"by the layered hexagonal structure": {"motion": "Each buckled layer flattens, and buckles the other way.", "barrier_meV_per_formula_unit": {"r²SCAN+rVV10": 110.3, "r²SCAN": 120.8, "PBEsol": 83.0, "LDA": 76.8, "HSE06": 113.1}, "polarisation_uC_per_cm2": {"r²SCAN+rVV10": 108.9, "r²SCAN": 109.6, "PBEsol": 108.6, "LDA": 109.2}, "steepest_slope_as_a_field_there_and_back_MV_per_cm": {"r²SCAN+rVV10": [14.5, 14.2], "r²SCAN": [15.5], "PBEsol": [11.4, 11.2], "LDA": [11.0, 10.8]}, "reversed_state's_energy_meV_per_formula_unit": {"r²SCAN+rVV10": 6.6, "r²SCAN": 6.4, "PBEsol": 6.0, "LDA": 6.6}, "r²SCAN+rVV10": {"anions'_mean_travel_against_the_cations_A": 1.088, "effective_charge_of_an_anion_over_that_travel_e": -3.02, "images": {"charge_switched_uC_per_cm2": [0.0, 7.1, 16.4, 29.5, 48.1, 73.8, 98.1, 133.1, 163.2, 185.1, 200.3, 210.8, 217.8], "energy_meV_per_formula_unit": [0.0, 6.9, 25.3, 53.5, 85.2, 105.7, 108.0, 109.9, 97.1, 65.5, 33.9, 13.4, 6.6], "largest_force_left_eV_per_A": 0.04}}, "top": {"r²SCAN+rVV10": {"a_A": 3.468, "c_A": 4.434, "c_over_a": 1.279, "mean_u": 0.5216, "least_and_most_buckling_of_a_column_A": [-0.12, -0.07], "volume_per_cation_site_A3": 23.1, "by_element": {"Al": {"coordination": 4.2, "bond_A": 1.963, "bader_charge_e": 2.5}, "Sc": {"coordination": 4.7, "bond_A": 2.122, "bader_charge_e": 1.89}, "In": {"coordination": 4.7, "bond_A": 2.179, "bader_charge_e": 1.59}, "N": {"coordination": 4.3, "bond_A": 2.03, "bader_charge_e": -2.19}}}, "gap_eV": {"r²SCAN+rVV10": 2.17, "HSE06": 3.0}}}}, "lowest_free_path_found": {"search": "PET-MAD relaxed 10 paths, towards 1 reversed state. The one that was kept, by its r²SCAN+rVV10 top, began as the route by the layered hexagonal structure, taken by single columns. It has 17 high summits in PET-MAD, of which r²SCAN+rVV10 refined 1.", "barrier_meV_per_formula_unit": {"r²SCAN+rVV10": 76.3, "r²SCAN": 74.9, "PBEsol": 72.1, "LDA": 72.2, "HSE06": 74.3}, "r²SCAN+rVV10": {"barrier_eV_per_cell": 3.66, "barrier_over_the_lowest_uniform_one": 0.69, "columns_at_the_top": {"under a fifth of the way": 15, "on their way": 1, "over four fifths of the way": 8}}, "top": {"r²SCAN+rVV10": {"a_A": 3.352, "c_A": 4.994, "c_over_a": 1.49, "mean_u": 0.4682, "least_and_most_buckling_of_a_column_A": [-0.55, 0.62], "volume_per_cation_site_A3": 24.3, "by_element": {"Al": {"coordination": 3.9, "bond_A": 1.905, "bader_charge_e": 2.49}, "Sc": {"coordination": 4.1, "bond_A": 2.094, "bader_charge_e": 1.89}, "In": {"coordination": 4.0, "bond_A": 2.145, "bader_charge_e": 1.56}, "N": {"coordination": 3.7, "bond_A": 1.971, "bader_charge_e": -2.17}}}, "gap_eV": {"r²SCAN+rVV10": 2.92, "HSE06": 3.65}}}, "changes": {"from": "AlN with Sc on 33.3% of the cation sites, stress-free", "the barrier to uniform reversal by the layered hexagonal structure, in meV per formula unit": {"r²SCAN+rVV10": 28.5, "r²SCAN": 29.6, "PBEsol": 30.3, "LDA": 30.8, "HSE06": 32.8, "methods_agree_on_the_sign": "yes"}, "the barrier on the lowest free path found, in meV per formula unit": {"r²SCAN+rVV10": 16.3, "r²SCAN": 16.8, "HSE06": 17.4, "methods_agree_on_the_sign": "yes"}, "the polarisation that reverses by the layered hexagonal structure, in μC/cm²": {"r²SCAN+rVV10": -1.6, "r²SCAN": -1.7, "PBEsol": 0.2, "LDA": 0.6, "methods_agree_on_the_sign": "no"}}, "r²SCAN+rVV10_structure_at_the_top_by_the_layered_hexagonal_structure": {"cell_A": [[10.405, 0.0, 0.0], [0.0, 12.015, 0.0], [0.0, 0.0, 8.869]], "fractional_positions": {"Al": "0.9989 0.0071 0.9652; 0.1633 0.2418 0.9702; 0.9971 0.1585 0.2134; 0.9926 0.0061 0.4689; 0.9923 0.1595 0.7225; 0.1600 0.9279 0.2201; 0.9934 0.4980 0.4629; 0.9952 0.6720 0.7141; 0.1578 0.9230 0.7131; 0.3345 0.1619 0.2127; 0.4989 0.4109 0.2214; 0.5080 0.2466 0.4615; 0.3380 0.5007 0.9667; 0.5021 0.7518 0.9617; 0.5040 0.9187 0.2204; 0.5044 0.7550 0.4730; 0.5072 0.9169 0.7139; 0.8353 0.2377 0.9717; 0.6695 0.1615 0.2264; 0.6680 0.0021 0.4644; 0.8303 0.2398 0.4650; 0.6691 0.1595 0.7106; 0.8351 0.9299 0.2158; 0.6648 0.4963 0.4644; 0.6676 0.6732 0.7114; 0.8338 0.9267 0.7166", "Sc": "0.1719 0.4087 0.2179; 0.0013 0.4969 0.9680; 0.1637 0.7589 0.9661; 0.1611 0.7577 0.4695; 0.3310 0.9938 0.9703; 0.5051 0.2475 0.9803; 0.3375 0.9964 0.4670; 0.3364 0.1638 0.7227; 0.5092 0.4128 0.7198; 0.3401 0.6719 0.2185; 0.3393 0.5007 0.4719; 0.3384 0.6759 0.7199; 0.6673 0.0011 0.9717; 0.8283 0.4033 0.2224; 0.8308 0.7612 0.9642; 0.6616 0.6703 0.2245", "In": "0.1622 0.2418 0.4674; 0.1650 0.4144 0.7191; 0.9985 0.6729 0.2166; 0.8325 0.4074 0.7165; 0.6671 0.5018 0.9728; 0.8271 0.7594 0.4691", "N": "0.9975 0.0021 0.2293; 0.1648 0.2299 0.2157; 0.9845 0.1605 0.4822; 0.1558 0.4224 0.4721; 0.9979 0.0014 0.7293; 0.1514 0.2362 0.7428; 0.9978 0.1656 0.9792; 0.1802 0.4101 0.9821; 0.9974 0.4960 0.2304; 0.1726 0.7697 0.2276; 0.9971 0.6562 0.4865; 0.1505 0.9312 0.4778; 0.9961 0.5137 0.7235; 0.1538 0.7620 0.7245; 0.9975 0.6686 0.9651; 0.1513 0.9288 0.9811; 0.3354 0.9994 0.2272; 0.5009 0.2452 0.2322; 0.3498 0.1686 0.4758; 0.5116 0.4053 0.4762; 0.3341 0.9856 0.7257; 0.5165 0.2396 0.7295; 0.3267 0.1672 0.9812; 0.4890 0.4175 0.9878; 0.3451 0.4959 0.2310; 0.5018 0.7648 0.2362; 0.3424 0.6776 0.4798; 0.5161 0.9138 0.4786; 0.3417 0.5037 0.7316; 0.5148 0.7598 0.7244; 0.3440 0.6651 0.9754; 0.5010 0.9055 0.9816; 0.6658 0.0004 0.2335; 0.8352 0.2301 0.2336; 0.6662 0.1639 0.4706; 0.8317 0.4080 0.4723; 0.6660 0.0010 0.7233; 0.8299 0.2286 0.7284; 0.6782 0.1685 0.9913; 0.8371 0.3960 0.9832; 0.6550 0.4923 0.2408; 0.8265 0.7725 0.2226; 0.6528 0.6596 0.4814; 0.8320 0.9371 0.4828; 0.6681 0.5156 0.7181; 0.8307 0.7595 0.7257; 0.6577 0.6770 0.9759; 0.8443 0.9317 0.9759"}}, "run_times": ["one route's r²SCAN+rVV10 relaxations and elastic bands in our DFT code, with starts and steps from PET-MAD (96 atoms): 1,029 s on 8 vCPUs (AMD EPYC).", "a search for paths with PET-MAD, and its r²SCAN+rVV10 saddles in our DFT code, 2 runs (96 atoms): 3,030 to 6,383 s each on 16 vCPUs (AMD EPYC).", "r²SCAN+rVV10 single points in our DFT code, with a search for lower electronic states and Bader charges (96 atoms): 401 s on 16 vCPUs (AMD EPYC).", "the phases, bands and saddle relaxed again in r²SCAN, in our DFT code, with steps from PET-MAD (96 atoms): 810 s on 8 vCPUs (AMD EPYC).", "r²SCAN single points in our DFT code, with a search for lower electronic states (96 atoms): 175 s on 16 vCPUs (AMD EPYC).", "the phases, bands and saddle relaxed again in PBEsol, in our DFT code, with steps from PET-MAD (96 atoms): 442 s on 8 vCPUs (AMD EPYC).", "PBEsol single points in our DFT code, with a search for lower electronic states (96 atoms): 40 s on 16 vCPUs (AMD EPYC).", "the phases, bands and saddle relaxed again in LDA, in our DFT code, with steps from PET-MAD (96 atoms): 491 s on 8 vCPUs (AMD EPYC).", "LDA single points in our DFT code, with a search for lower electronic states (96 atoms): 55 s on 16 vCPUs (AMD EPYC).", "HSE06 single points in our DFT code, with a search for lower electronic states (96 atoms): 39 s on one H200.", "r²SCAN+rVV10 single points in our DFT code, with a search for lower electronic states and Berry phases (96 atoms): 326 s on 16 vCPUs (AMD EPYC).", "r²SCAN single points in our DFT code, with a search for lower electronic states and Berry phases (96 atoms): 253 s on 16 vCPUs (AMD EPYC).", "PBEsol single points in our DFT code, with a search for lower electronic states and Berry phases (96 atoms): 124 s on 16 vCPUs (AMD EPYC).", "LDA single points in our DFT code, with a search for lower electronic states and Berry phases (96 atoms): 78 s on 16 vCPUs (AMD EPYC)."]}